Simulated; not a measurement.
{"formula": "Sr4BiAsO", "space_group": "I4mm", "property": "Seebeck coefficient against doping and temperature", "of": {"carriers": "electrons"}, "method": {"name": "Boltzmann equation at a constant relaxation time, on HSE06's bands with spin–orbit coupling", "program": "The DFT code and BoltzTraP2 26.3.1", "known_error": "In our only tests with gaps over 1 eV in r²SCAN, on three oxides and TiCoSb, whose gaps reach 2.2 eV, it fell short of all 14 measured coefficients, typically by a third. Our tests had bands that were fitted to HSE06's levels at fewer k-points. Our checks add no k-points between the lines that a note describes, so a value can occasionally be off by several times what they show, above all where many bands cross near an edge, as in a supercell."}, "notes": ["Each mass is that of one parabolic band with as many electrons and the same conductivity or Seebeck coefficient.", "The values without an axis are for grains of all orientations side by side.", "While one sign of carrier conducts, the coefficient depends on how the relaxation time changes with energy, and not on its length. The second set of values has scattering in proportion to the density of states, which in doped crystals missed measurements by more, nearly always falling short, and sometimes had the wrong sign.", "Doping only moves the Fermi level in the static crystal's bands, which is crude at 10²¹ per cm³. Phonon drag and polarons are left out, and whether the crystal can be so doped or so heated isn't calculated.", "The remaining notes are on the crystal's structure and ground state.", "Without spin–orbit coupling, the gap in r²SCAN+rVV10 of a compound of Pb, Bi or Po can be far wider than the real one, as it is in PbTe and Bi₂Te₃.", "With spin–orbit coupling a gap in r²SCAN+rVV10 is usually too narrow, so it needn't be nearer the real one than the gap without."], "values": {"net_doping_per_cm3": [1e+18, 1e+19, 1e+20, 1e+21], "seebeck_coefficient_microvolt_per_K": {"300 K": [-346, -164, -55, null], "600 K": [-448, -257, -112, null], "900 K": [-520, -327, -164, null]}, "seebeck_coefficient_with_scattering_by_density_of_states_microvolt_per_K": {"300 K": [-294, -115, -16, null], "600 K": [-381, -190, -42, null], "900 K": [-437, -243, -76, null]}, "seebeck_coefficient_by_axis_microvolt_per_K": {"a": {"300 K": [-346, -163, -55, null], "600 K": [-448, -256, -113, null], "900 K": [-521, -328, -166, null]}, "c": {"300 K": [null, -171, -54, null], "600 K": [-452, -260, -102, null], "900 K": [-516, -321, -152, null]}}, "conductivity_over_relaxation_time_1e18_per_ohm_m_s": {"300 K": [0.099, 0.95, 7.2, null], "600 K": [0.086, 0.83, 6.9, null], "900 K": [0.075, 0.74, 6.5, null]}, "conductivity_over_relaxation_time_by_axis_1e18_per_ohm_m_s": {"a": {"300 K": [0.13, 1.3, 9.6, null], "600 K": [0.12, 1.1, 9.2, null], "900 K": [0.1, 0.99, 8.7, null]}, "c": {"300 K": [null, 0.29, 2.5, null], "600 K": [0.027, 0.27, 2.3, null], "900 K": [0.024, 0.24, 2.0, null]}}, "undoped_seebeck_coefficient_microvolt_per_K": {"600 K": -95, "900 K": -94}, "undoped_seebeck_coefficient_with_scattering_by_density_of_states_microvolt_per_K": {"600 K": -559, "900 K": -357}, "undoped_seebeck_coefficient_by_axis_microvolt_per_K": {"a": {"600 K": -32, "900 K": -51}, "c": {"600 K": -1032, "900 K": -702}}, "undoped_conductivity_over_relaxation_time_1e18_per_ohm_m_s": {"600 K": 2.8e-05, "900 K": 0.0025}, "undoped_conductivity_over_relaxation_time_by_axis_1e18_per_ohm_m_s": {"a": {"600 K": 3.9e-05, "900 K": 0.0035}, "c": {"600 K": 5.3e-06, "900 K": 0.00049}}, "undoped_carriers_of_each_sign_per_cm3": {"600 K": 180000000000000.0, "900 K": 1.9e+16}, "fermi_level_above_the_conduction_band_bottom_eV": {"300 K": [-0.04, 0.04, 0.2, null], "600 K": [-0.14, -0.01, 0.18, null], "900 K": [-0.27, -0.08, 0.15, null]}, "conductivity_mass_in_electron_masses": {"300 K": [0.28, 0.3, 0.39, null], "600 K": [0.33, 0.34, 0.41, null], "900 K": [0.38, 0.38, 0.44, null]}, "seebeck_mass_in_electron_masses": {"300 K": [0.32, 0.32, 0.4, null], "600 K": [0.35, 0.36, 0.44, null], "900 K": [0.41, 0.42, 0.5, null]}, "highest_power_factor_over_relaxation_time_1e10_W_per_m_K2_s": {"300 K": 3.7, "600 K": 12, "900 K": 24}, "doping_at_that_power_factor_per_cm3": {"300 K": 5e+20, "600 K": 5e+20, "900 K": 5e+20}, "seebeck_coefficient_at_that_power_factor_microvolt_per_K": {"300 K": -38, "600 K": -67, "900 K": -93}, "with_a_coefficient_of_at_least_100_microvolt_per_K": {"highest_power_factor_over_relaxation_time_1e10_W_per_m_K2_s": {"300 K": 2.6, "600 K": 9.1, "900 K": 24}, "doping_at_that_power_factor_per_cm3": {"300 K": 1e+19, "600 K": 1e+20, "900 K": 4e+20}, "seebeck_coefficient_at_that_power_factor_microvolt_per_K": {"300 K": -138, "600 K": -101, "900 K": -101}}, "gap_of_these_bands_eV": 1.22}, "structure": {"cell": {"a": 4.888, "c": 17.271}, "sites": [["Sr", "2a", 0, 0, 0], ["Sr", "2a", 0, 0, 0.3514], ["Sr", "4b", 0, 0.5, 0.1586], ["Bi", "2a", 0, 0, 0.8036], ["As", "2a", 0, 0, 0.5315], ["O", "2a", 0, 0, 0.143]], "relaxed_in": "r²SCAN+rVV10", "starting_structure": "a calculated one, made by putting other elements into a structure from the Materials Project or the Crystallography Open Database and relaxing it with the learned potential PET-OMat"}, "ground_state": {"method": "r²SCAN+rVV10", "program": "dft", "energy_above_hull_meV_per_atom": 0, "magnetic_order": "none"}, "notes_on_the_results": {"notes": ["HSE06's levels were calculated at every k-point. A rough fit to them, from r²SCAN's bands, served only to choose the first of those k-points.", "The bands have a gap of 1.22 eV, against a gap of 1.06 eV in r²SCAN with spin–orbit coupling.", "Within 0.3 eV of their bottom, the conduction bands have minima at the zone-boundary point k = (0, 0, 1) (one valley) and at Γ (one valley, 0.26 eV higher). Here k is in the reciprocal axes of the conventional cell. Valleys with a barrier of under 15 meV between them count as one. Where two bands cross, the interpolation can make the crossing look like a valley.", "The sums count the calculated bands' states within 1.2 eV of the band edges, with BoltzTraP2's limit on the Fermi function's argument (fd._FD_XMAX) set to 60. For the second set, our script finds the mean squared velocity at each energy in bins of 0.005 meV, on up to eight randomly shifted k-meshes.", "BoltzTraP2 interpolated the bands from 192 k-points that symmetry leaves distinct, and misses further points near the edges by about 1 meV. The crystal's lattice planes lie up to 8.6 Å apart, so each k-point near a band edge was put on a line of 12 across the zone, at right angles to those planes. As a check, the sums were repeated with lines of half as many, and with a Fourier series that is smoother from one line to the next, each time with other random shifts. That changes the given tables of Seebeck coefficients and conductivities by 5% or less, with a coefficient's size taken as at least 86 μV/K and at most 500. Any that it changes by over 5%, or doesn't give, is null, as is an axis's coefficient wherever its conductivity is. So is any mass or power factor that rests on one, or itself changes by over 10%, or whose best doping isn't settled.", "The undoped values hang on the gap, and the coefficient above all on the assumption that electrons and holes have the same relaxation time. At 600 and 900 K they hold only for a perfect crystal, since a real one's defects can outnumber so few carriers. At 300 K so few carriers cross the gap that they aren't given.", "A Seebeck coefficient is also null where the Fermi level would lie over 0.5 eV beyond the gap, which wasn't calculated.", "The highest power factor is sought among the dopings of 10¹⁷ to 10²¹ per cm³ that give the coefficient the carriers' own sign, and leave the Fermi level within 0.5 eV of the gap. At 300, 600 and 900 K its coefficient is under 100 μV/K in size, so the carriers' own conduction of heat would leave a poor thermoelectric."]}, "run_times": {"this_property": ["r²SCAN single point, 2 runs (7 atoms): 7 s (75 k-points) and 8 s (243 k-points) on 4 vCPUs (AMD EPYC).", "r²SCAN single point with band energies, 4 runs (7 atoms, 75 k-points): from 7 s (bands at 6 k-points) to 12 s (bands at 50 k-points) on 4 vCPUs (AMD EPYC), summing to 36 s.", "r²SCAN+SOC single point with band energies, 3 runs (7 atoms, 75 k-points): from 19 s (bands at 30 k-points) to 38 s (bands at 40 k-points) on 16 vCPUs (Intel Xeon), summing to 85 s.", "r²SCAN+SOC single point with band energies (7 atoms, 75 k-points, bands at 6 k-points): 29 s on 4 vCPUs (Intel Xeon).", "Gaussian-process model of a hybrid's correction to the bands, 4 runs: 1 to 2 s each on 4 vCPUs (AMD EPYC), summing to 5 s.", "HSE06+SOC single point with band energies, 3 runs (7 atoms, 25 k-points, light settings): from 2.3 min to 5.4 min (both of those: bands at 19 k-points) on 16 vCPUs (Intel Xeon), summing to 10 min.", "HSE06+SOC single point with band energies, 2 runs (7 atoms, 25 k-points, light settings): 13 min (bands at 91 k-points) and 28 min (bands at 125 k-points) on 16 vCPUs (Intel Xeon).", "BoltzTraP2, band interpolation and Boltzmann transport, 3 runs (7 atoms, 18 bands): from 30 s (137 irreducible k-points) to 34 s (192 irreducible k-points) on 4 vCPUs (Intel Xeon), summing to 97 s.", "BoltzTraP2, band interpolation and search for valleys (7 atoms, 18 bands, 101 irreducible k-points): 5 s on 4 vCPUs (Intel Xeon).", "Together these used 14 vCPU-hours."]}}